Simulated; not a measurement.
{"formula": "Rb3TiF8", "space_group": "Cmcm", "property": "relaxed structure and formation energy", "method": {"name": "r²SCAN", "program": "dft", "known_error": "On oxides and halides in our tests, it missed measured formation enthalpies by 0.07 eV per atom and volumes by 1% on average. Its competing phases and elements may have used any of our builds. Put on one zero, their energies agreed within 0.13 meV per atom in nine of ten, but about one magnetic run in fifty ended in another state."}, "notes": ["A learned potential took the relaxation's first steps, and DFT finished it. No distortion of lower symmetry was looked for, except any that an order of spins or orbitals brings, so the crystal may be unstable against one.", "The hull is built from a list of measured and predicted phases of these elements, in the same method. Most of those were relaxed by a learned potential and then loosely by DFT, which in a few left the potential's cell as it was.", "In our tests the cohesive energies of 22 transition metals missed by 0.4 eV per atom on average, and a compound carries its elements' errors in proportion.", "A label such as Rb1 counts that element's sites, in the structure's order.", "The formation energy is relative to bcc Rb, ω-Ti (lower in r²SCAN than its usual form) and F₂ molecules.", "Our list of phases has no other structure of this formula, so none was compared.", "Where the moments lie on non-metals, the gap in r²SCAN can be far narrower than a hybrid functional's.", "r²SCAN can choose the wrong magnetic order, or give one to a crystal that really has none."], "caution": "Some of these results are doubtful; see the notes after them.", "values": {"formation_energy_eV_per_atom": -3.132, "energy_above_hull_meV_per_atom": 33, "cohesive_energy_eV_per_atom": 4.29, "band_gap_eV": 2.49, "gap_is_direct": true, "least_direct_gap_eV": 2.49, "density_g_per_cm3": 3.34, "volume_Å3_per_atom": 18.9, "magnetic_order": "ferromagnetic", "kind_of_order_is_decided_in_this_method": false, "net_moment_μB_per_formula_unit": 1.0, "dimensions_of_bonding": 3, "is_polar": false, "nearest_neighbours_Å": {"Ti–F": 1.87, "F–F": 1.93, "Rb–F": 2.68}, "neighbours": {"Rb1": "8 F at 2.68 to 3.25 Å [4 more F at 3.77 Å]", "Rb2": "10 F (6 at 2.75 to 2.91 and 4 at 3.42 to 3.50 Å)", "Ti": "6 F (4 at 1.87 and 2 at 1.88 Å) [TiF₆ octahedron]", "F1": "1 F at 1.93 Å and 3 Rb (1 at 2.68 and 2 at 2.76 Å)", "F2": "1 Ti at 1.88 Å and 3 Rb (1 at 2.79 and 2 at 2.91 Å)", "F3": "1 Ti at 1.87 Å and 2 Rb at 2.86 and 2.97 Å", "F4": "1 Ti at 1.87 Å and 4 Rb (1 at 2.75, 1 at 3.25 and 2 at 3.50 Å)"}, "lowest_mixture_of_other_formulas": [{"formula": "Rb2TiF6", "space_group": "P-3m1", "share_of_atoms": 0.75, "formation_energy_eV_per_atom": -3.539, "structure_is_by_analogy": true}, {"formula": "RbF2", "space_group": "I4/mmm", "share_of_atoms": 0.25, "formation_energy_eV_per_atom": -2.038, "structure_is_from": "Alexandria"}], "energy_above_that_mixture_meV_per_atom": 33}, "structure": {"cell": {"a": 8.239, "b": 16.106, "c": 6.836}, "sites": [["Rb", "4c", 0, 0.1931, 0.25], ["Rb", "8g", 0.2507, 0.4223, 0.25], ["Ti", "4c", 0, 0.6677, 0.25], ["F", "8f", 0, 0.0595, 0.4841], ["F", "8f", 0, 0.3377, 0.0253], ["F", "8g", 0.1583, 0.7512, 0.25], ["F", "8g", 0.1641, 0.5873, 0.25]], "relaxed_in": "r²SCAN", "before_relaxation": {"source": "a guess, made by putting other elements into another crystal's structure, and relaxing or resizing it with learned potentials", "space_group": "Cmcm", "cell": {"a": 8.147, "b": 15.792, "c": 7.11}, "sites": [["Rb", "4c", 0, 0.1868, 0.25], ["Rb", "8g", 0.2434, 0.421, 0.25], ["Ti", "4c", 0, 0.67, 0.25], ["F", "8f", 0, 0.0618, 0.5084], ["F", "8f", 0, 0.3344, 0.0154], ["F", "8g", 0.1613, 0.7541, 0.25], ["F", "8g", 0.1661, 0.5882, 0.25]]}}, "notes_on_the_results": {"notes": ["The lowest orders that were compared lie within 1 meV per magnetic atom of each other, so in this method the crystal would order only below about 10 K, if at all, unless other pairs of spins couple more strongly.", "The magnetic order is undecided, since the lowest states are too close to rank with confidence.", "The gap depends on the order: in r²SCAN and on the same k-points, another state, with opposed spins and no net moment, has a gap that is 0.11 eV wider.", "The band gap is direct, at the zone-boundary point k = (0, 1, 0). Both edges of the gap belong to the minority spin. Here k is in the reciprocal axes of the conventional cell."]}, "run_times": {"relaxation_and_ground_state": ["The learned potential PET-MAD, first guess at the structure, which DFT may not use (24 atoms): 18 s on 4 vCPUs (AMD EPYC).", "r²SCAN single point, 7 runs (24 atoms): from 11 s (16 k-points, light settings) to 33 s (24 k-points, spin-polarised) on 4 vCPUs (Intel Xeon), summing to 2.7 min.", "r²SCAN single point, 8 runs (spin-polarised): from 19 s (48 atoms, 8 k-points, light settings) to 47 s (48 atoms, 12 k-points, light settings) on 16 vCPUs (Intel Xeon), summing to 3.8 min.", "r²SCAN relaxation (24 atoms, 24 k-points, spin-polarised, 6 steps): 14 s on 16 vCPUs (Intel Xeon).", "r²SCAN single point, 3 runs (24 atoms, 16 k-points, spin-polarised, light settings): 44 to 73 s each on 4 vCPUs (Intel Xeon), summing to 3.1 min.", "r²SCAN single point, 6 runs (48 atoms, spin-polarised, light settings): from 19 s (8 k-points) to 51 s (16 k-points) on 16 vCPUs (Intel Xeon), summing to 3.6 min.", "r²SCAN single point with band energies, 2 runs (24 atoms, 90 k-points, spin-polarised): 29 s (bands at 4 k-points) and 43 s (bands at 51 k-points) on 16 vCPUs (Intel Xeon).", "Together these used 2.8 vCPU-hours."]}}